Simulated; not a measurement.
{"formula": "La6CoRu2Au", "space_group": "R3", "property": "Mössbauer parameters", "of": {"nucleus": "99Ru"}, "method": {"name": "r²SCAN", "program": "dft", "known_error": "In our tests its isomer shifts missed 11 measured ones by 0.06 mm/s on average, of a range of 1.9."}, "notes": ["The parameters are for atoms at rest. Velocities are for the γ ray of 89.4 keV. The coupling is eQVzz, for the excited level's tabulated quadrupole moment Q of +231 mb (Stone, IAEA, INDC(NDS)-0833, 2021). A site's number counts its element's sites in the structure's order.", "The isomer shift is against Ru metal, from the density at the nucleus by a straight line that is fitted to the measured shifts of 11 sites. Four of those are complex ions, which we calculated in salts of our own choice. We haven't compared this nucleus's calculated couplings with measured ones.", "Spin–orbit coupling is left out, which can move the gradients at and beside Au. In our tests it moved some heavy elements' by next to nothing, and Bi's in Bi₂Se₃ by over half.", "The remaining notes are on the crystal's structure and ground state.", "r²SCAN puts the magnetic metals Cr, Fe and Co too low in energy beside many of their compounds, so one that has been made can seem unstable, most of all where that element is among its competing phases."], "values": {"sites": {"Ru1": {"isomer_shift_mm_per_s": 0.2, "quadrupole_coupling_mm_per_s": -0.41, "Vzz_1e21_V_per_m2": -5.26, "asymmetry": 0, "Vzz_axis": "along c (towards a neighbouring Au)"}, "Ru2": {"isomer_shift_mm_per_s": 0.15, "quadrupole_coupling_mm_per_s": -0.26, "Vzz_1e21_V_per_m2": -3.36, "asymmetry": 0, "Vzz_axis": "along c (towards a neighbouring Co)"}}, "mean_isomer_shift_mm_per_s": 0.18}, "structure": {"cell": {"a": 7.192, "c": 19.664}, "sites": [["La", "9b", -0.0005, 0.6415, 0], ["La", "9b", 0.0019, 0.3531, 0.1736], ["Co", "3a", 0, 0, 0.595], ["Ru", "3a", 0, 0, 0.2435], ["Ru", "3a", 0, 0, 0.7527], ["Au", "3a", 0, 0, 0.0875]], "relaxed_in": "r²SCAN", "starting_structure": "a calculated one from the Alexandria database"}, "ground_state": {"method": "r²SCAN", "program": "dft", "energy_above_hull_meV_per_atom": 128, "magnetic_order": "none"}, "notes_on_the_results": {"notes": ["By Löwdin's projections, Ru1's d orbitals hold 7.61 electrons, and dxy + dx²−y² − (dxz + dyz)/2 − dz² is +0.01, with z along the axis of Vzz; Ru2's d orbitals hold 7.59 electrons, and dxy + dx²−y² − (dxz + dyz)/2 − dz² is +0.08, with z along the axis of Vzz. These counts move charge from anions to cations, so they compare only between sites with like neighbours, and to about 0.03 electron. A positive imbalance makes Vzz more positive, but uneven p orbitals, which aren't counted, often outweigh it."]}, "run_times": {"this_property": ["r²SCAN single point with electric field gradients, 2 runs (10 atoms): 28 s (9×9×9 k-mesh) and 42 s (12×12×12 k-mesh) on 16 vCPUs (AMD EPYC).", "r²SCAN single point (10 atoms, 7×7×7 k-mesh): 22 s on 16 vCPUs (AMD EPYC).", "Together these used 25 vCPU-minutes."]}}